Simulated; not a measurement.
{"formula": "CsNaSiS3", "space_group": "P-1", "property": "spin–orbit splittings at the band edges", "method": {"name": "r²SCAN with spin–orbit coupling", "program": "dft", "known_error": "In our tests on 11 semiconductors with no atom heavier than tellurium, r²SCAN's split-off energies were typically 5% under the measured ones (in Carrier and Wei, arXiv:cond-mat/0403409), while its gaps are usually too narrow, and its spin splittings have had only one test against measurement (Sakano et al., arXiv:1205.3005)."}, "notes": ["The bands, and so the gap, were made self-consistent with spin–orbit coupling, with no atom moved.", "The crystal has an inversion, which with time reversal keeps every level twofold, so no band's spins are split.", "Coordinates of k are in the reciprocal axes of the conventional cell.", "The remaining notes are on the crystal's structure and ground state.", "The gap in r²SCAN+rVV10 is typically 20 to 30% too narrow, by our tests."], "caution": "The crystal's structure or ground state is in some doubt; see the notes after the results.", "values": {"r²SCAN_gap_without_the_coupling_eV": 3.53, "r²SCAN_gap_with_the_coupling_eV": 3.53, "valence_top_at": "near k = (0.17, −0.08, 0.21)", "conduction_bottom_at": "near k = (0.41, 0.67, 0.27)", "valence_spin_splitting_meV": 0, "valence_spin_splitting_coefficient_α_eV_Å": 0, "conduction_spin_splitting_meV": 0, "conduction_spin_splitting_coefficient_α_eV_Å": 0}, "structure": {"cell": {"a": 7.091, "b": 7.195, "c": 7.298, "alpha": 84.17, "beta": 77.81, "gamma": 64.22}, "sites": [["Cs", "2i", 0.2199, 0.4203, 0.1923], ["Na", "2i", 0.4379, 0.7878, 0.3903], ["Si", "2i", 0.1385, 0.9313, 0.8093], ["S", "2i", 0.2052, 0.1357, 0.6174], ["S", "2i", 0.2073, 0.9526, 0.0856], ["S", "2i", 0.2745, 0.6269, 0.7231]], "relaxed_in": "r²SCAN+rVV10", "starting_structure": "a calculated one from the Open Quantum Materials Database"}, "ground_state": {"method": "r²SCAN+rVV10", "program": "dft", "energy_above_hull_meV_per_atom": 13, "magnetic_order": "none"}, "notes_on_the_results": {"notes": ["Without the coupling, neither edge is a threefold level that lies clear of the other bands, so no split-off energy is given.", "The remaining notes are on the crystal's structure and ground state.", "The crystal's relaxation moved far from the starting structure."]}, "run_times": {"this_property": ["r²SCAN single point (12 atoms, 36 k-points): 5 s on 4 vCPUs (AMD EPYC).", "r²SCAN single point (12 atoms, 140 k-points): 12 s on 16 vCPUs (Intel Xeon).", "r²SCAN single point with band energies, 3 runs (12 atoms, 36 k-points): from 5 s (bands at 78 k-points) to 14 s (bands at 141 k-points) on 16 vCPUs, summing to 27 s.", "r²SCAN+SOC single point with band energies (12 atoms, 36 k-points, with a search for the band edges over many further k-points): 15 s on 16 vCPUs (Intel Xeon).", "Together these used 15 vCPU-minutes."]}}